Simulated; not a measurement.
{"formula": "Ti3InBi5", "space_group": "P6/mmm", "property": "relaxed structure and formation energy", "method": {"name": "r²SCAN+rVV10", "program": "dft", "known_error": "On layered crystals in our tests, it missed measured formation enthalpies by 0.08 eV per atom and volumes by 1.9% on average. Its competing phases and elements may have used any of our builds. Put on one zero, their energies agreed within 0.13 meV per atom in nine of ten, but about one magnetic run in fifty ended in another state."}, "notes": ["A learned potential took the relaxation's first steps, and DFT finished it. No distortion of lower symmetry was looked for, except any that an order of spins or orbitals brings, so the crystal may be unstable against one.", "The values with spin–orbit coupling rest on a further run, with no atom moved. All the others leave it out. In our tests on four compounds of Pb, formation energies lay 0.12 eV per atom below measured enthalpies on average without the coupling, and 0.03 below with it.", "The hull is built from a list of measured and predicted phases of these elements, in the same method. Most of those were relaxed by a learned potential and then loosely by DFT, which in a few left the potential's cell as it was.", "In our tests the cohesive energies of 22 transition metals missed by 0.4 eV per atom on average, and a compound carries its elements' errors in proportion.", "Without spin–orbit coupling, which lowers free atoms of Tl, Pb, Bi and Po, the cohesive energy is too high.", "The states at the Fermi level are averaged over about 0.1 eV.", "A label such as Bi1 counts that element's sites, in the structure's order.", "Our list of phases has no other structure of this formula, so none was compared."], "caution": "Some of these results are doubtful; see the notes after them.", "values": {"formation_energy_eV_per_atom": -0.126, "energy_above_hull_meV_per_atom": 91, "cohesive_energy_eV_per_atom": 3.47, "band_gap_eV": 0.0, "states_at_fermi_level_per_eV_per_atom": 0.62, "unenhanced_sommerfeld_coefficient_mJ_per_K2_per_mol_of_atoms": 1.47, "density_g_per_cm3": 8.59, "volume_Å3_per_atom": 28.01, "magnetic_order": "none", "formation_energy_with_spin_orbit_eV_per_atom": -0.105, "band_gap_with_spin_orbit_eV": 0.0, "states_at_fermi_level_with_spin_orbit_per_eV_per_atom": 0.69, "dimensions_of_bonding": 2, "is_polar": false, "nearest_neighbours_Å": {"Ti–Bi": 2.86, "Ti–Ti": 2.86, "In–Bi": 3.85}, "neighbours": {"Ti": "4 Ti at 2.86 Å and 6 Bi (2 at 2.86 and 4 at 2.97 Å)", "In": "12 Bi at 3.85 Å", "Bi1": "6 Ti at 2.86 Å", "Bi2": "3 Ti at 2.97 Å and 3 Bi at 3.30 Å"}, "lowest_mixture_of_other_formulas": [{"formula": "TiBi2", "space_group": "I4/mcm", "share_of_atoms": 0.79, "formation_energy_eV_per_atom": -0.205, "structure_is_by_analogy": true}, {"formula": "Ti2In5", "space_group": "P4/mbm", "share_of_atoms": 0.156, "formation_energy_eV_per_atom": -0.264, "structure_is_from": "the Materials Project"}, {"formula": "Ti8Bi9", "space_group": "P4/nmm", "share_of_atoms": 0.054, "formation_energy_eV_per_atom": -0.258, "structure_is_from": "the Materials Project"}], "energy_above_that_mixture_meV_per_atom": 91}, "structure": {"cell": {"a": 5.722, "c": 8.889}, "sites": [["Ti", "3f", 0.5, 0, 0], ["In", "1b", 0, 0, 0.5], ["Bi", "1a", 0, 0, 0], ["Bi", "4h", "1/3", "2/3", 0.2782]], "relaxed_in": "r²SCAN+rVV10", "before_relaxation": {"source": "a calculated one from the Open Quantum Materials Database", "space_group": "P6/mmm", "cell": {"a": 5.712, "c": 8.855}, "sites": [["Ti", "3f", 0.5, 0, 0], ["In", "1b", 0, 0, 0.5], ["Bi", "1a", 0, 0, 0], ["Bi", "4h", "1/3", "2/3", 0.2817]]}}, "notes_on_the_results": {"notes": ["In a separate calculation of its elastic constants at 0 K, a strain lowered the structure's energy, so it came out mechanically unstable. These values are for it undistorted.", "The strongest bonds, judged by their lengths, form layers and single In atoms, and the shortest contact between those is In–Bi at 3.85 Å.", "The formation energy is relative to ω-Ti (lower in r²SCAN+rVV10 than its usual form), fcc In and rhombohedral Bi.", "No lower state came from starting with parallel or opposed spins."]}, "run_times": {"relaxation_and_ground_state": ["The learned potential PET-MAD, first guess at the structure, which DFT may not use (9 atoms): 17 s on 4 vCPUs (AMD EPYC).", "r²SCAN+rVV10 single point, 5 runs (9 atoms): from 5 s (144 k-points, light settings) to 10 s (144 k-points, spin-polarised, light settings) on 4 vCPUs (AMD EPYC), summing to 38 s.", "r²SCAN+rVV10 single point, 4 runs (spin-polarised, light settings): from 9 s (9 atoms, 144 k-points) to 21 s (18 atoms, 72 k-points) on 16 vCPUs (Intel Xeon), summing to 67 s.", "r²SCAN+rVV10 relaxation, 2 runs (9 atoms): 17 s (486 k-points, 3 steps) and 24 s (196 k-points, 5 steps) on 16 vCPUs (Intel Xeon).", "r²SCAN+rVV10 single point with band energies (9 atoms, 245 k-points, bands at 95 k-points): 22 s on 16 vCPUs (Intel Xeon).", "r²SCAN+rVV10 single point with density of states (9 atoms, 100 k-points, 800-point k-mesh for the density of states): 14 s on 16 vCPUs (Intel Xeon).", "r²SCAN+rVV10+SOC single point with density of states (9 atoms, 100 k-points, 800-point k-mesh for the density of states): 13 s on 16 vCPUs (AMD EPYC).", "Together these used 46 vCPU-minutes."]}}